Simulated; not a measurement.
{"material": "amorphous Ca₆₀Al₄₀", "nominal_atomic_percent": {"Al": 40.0, "Ca": 60.0}, "how_its_cells_were_made": "The learned potential PET-MAD-S 1.6 cooled 6 melts of about 100 atoms (starting temperature 1400 to 1700 K) at 15 to 18 K/ps, with its pressure corrected to DFT's, to 45% of their starting temperature, and then to 300 K in a few ps. VASP, in r²SCAN at one k-point, without spin, then relaxed each glass's atoms and volume at 0 K. So fast a quench leaves more disorder than a real glass has, and the composition may really crystallise or unmix.", "cell": "Number 2 of 6. One cell's values scatter about the glass's.", "atoms_in_the_cell": {"Al": 40, "Ca": 60}, "structure": {"method": "A learned potential's quench, relaxed in r²SCAN by VASP.", "cubic_cell_side_angstrom": 14.525, "positions_angstrom": {"Al": [[14.02, 3.54, 10.83], [2.35, 11.74, 4.41], [14.52, 8.92, 9.12], [6.08, 8.85, 6.93], [12.86, 9.57, 10.98], [8.61, 7.94, 7.05], [11.11, 4.63, 2.29], [4.4, 9.29, 13.86], [5.69, 5.61, 2.31], [0.3, 13.25, 5.98], [4.33, 0.92, 8.04], [1.94, 8.99, 4.19], [2.14, 13.95, 8.32], [9.33, 5.75, 8.46], [8.59, 9.42, 1.34], [6.54, 10.97, 5.25], [8.38, 1.37, 10.59], [9.52, 11.1, 13.75], [13.55, 4.37, 1.14], [11.68, 1.89, 6.22], [14.11, 1.13, 4.97], [6.33, 1.57, 6.28], [4.07, 3.88, 0.79], [4.27, 3.21, 6.7], [6.92, 0.19, 8.58], [6.17, 7.98, 1.0], [10.97, 11.36, 11.22], [7.11, 13.46, 10.93], [13.98, 6.94, 0.05], [4.02, 9.83, 5.58], [8.33, 11.21, 11.4], [4.19, 7.72, 11.7], [12.66, 3.44, 13.25], [3.94, 5.22, 10.95], [11.55, 5.68, 14.37], [7.61, 11.45, 2.89], [3.87, 3.0, 12.54], [12.57, 13.49, 10.86], [6.86, 3.33, 1.19], [3.81, 5.3, 8.2]], "Ca": [[8.17, 13.68, 5.57], [9.21, 4.79, 11.45], [0.71, 13.61, 2.56], [8.62, 6.11, 1.15], [2.32, 2.61, 9.77], [9.12, 2.7, 3.93], [11.46, 1.93, 10.84], [9.92, 13.98, 12.81], [8.01, 10.96, 8.29], [6.76, 5.23, 6.38], [11.5, 7.84, 2.48], [8.06, 0.03, 1.73], [5.13, 2.81, 3.66], [1.31, 4.6, 13.31], [10.76, 11.81, 1.94], [7.45, 8.6, 12.88], [13.04, 3.9, 4.43], [5.08, 10.68, 10.97], [1.53, 10.86, 7.23], [11.76, 8.1, 7.59], [5.95, 3.19, 9.6], [2.71, 12.02, 13.96], [1.53, 2.97, 2.63], [12.41, 1.4, 1.77], [11.48, 8.79, 13.67], [11.77, 13.62, 5.03], [3.82, 0.87, 0.57], [4.08, 14.34, 11.01], [12.66, 6.33, 11.46], [0.52, 9.77, 1.43], [0.19, 6.56, 3.09], [6.46, 6.98, 9.55], [12.56, 11.49, 8.26], [10.27, 5.85, 5.29], [5.84, 5.46, 13.41], [7.13, 8.14, 3.98], [9.8, 8.55, 10.24], [4.43, 10.19, 2.41], [6.52, 12.01, 14.17], [0.2, 0.91, 12.65], [2.7, 0.61, 5.4], [9.79, 2.93, 14.49], [9.73, 10.21, 5.15], [13.78, 0.68, 8.38], [1.27, 3.7, 6.48], [12.34, 4.41, 8.2], [13.15, 12.03, 13.54], [9.11, 2.57, 7.72], [9.98, 13.74, 9.07], [6.65, 1.61, 13.08], [0.88, 12.02, 10.56], [3.68, 6.41, 5.05], [13.62, 10.41, 4.71], [0.41, 7.27, 6.47], [4.8, 12.4, 7.39], [1.17, 6.0, 9.76], [3.08, 7.03, 1.02], [5.09, 13.35, 3.58], [3.41, 8.4, 8.59], [1.2, 8.74, 12.4]]}}, "density": {"method": "The volume that VASP's r²SCAN gave after the learned potential's quench.", "known_error": "Against 31 measured amorphous metals it was 3% high on average, and its root-mean-square error in a change was 9%.", "g_per_cm3": 1.89}, "resistivity": {"method": "Calculated by the Kubo–Greenwood formula, in r²SCAN without spin, by our plane-wave PAW DFT code, at 500 eV on a shifted 3×3×3 mesh. The formula's delta function is broadened to a half-width of 0.1 eV at 1/e of its height. The conductivity is averaged over the axes. The structure is VASP's relaxed one, with no thermal motion, so the temperature enters only by the Fermi function. Spin–orbit coupling, localisation beyond the cell, and a real sample's impurities, voids and surfaces are left out.", "known_error": "It narrowly missed our bar on 93 measured amorphous metals with under 40% of Mn, Fe and Co. It was about 10% low on average, and the root-mean-square error of the logarithm was 26% (32% among films), against 53% for one constant. By a split made afterwards, the 71 that are based on transition metals give 21% against 28%, with 83% of clearly different pairs in the right order, where our bar is 85%. All ten that measure over 300 µΩ cm came out at 0.4 to 0.7 of that. Only one of the 93 held nitrogen, and none was a boride or phosphide of an early transition metal.", "at_300_k_microohm_cm": 272.0, "at_other_broadenings_microohm_cm": {"0.05 eV": 283.0, "0.2 eV": 267.0, "0.4 eV": 244.0}, "notes_on_the_results": {"cautions": ["The ten checked alloys that were calculated at over 200 µΩ cm came out at 0.5 to 1.4 of their measured values, and mostly too low."]}}, "density_of_states": {"method": "Our sums over the same levels, in r²SCAN without spin, by our plane-wave PAW DFT code, each broadened by exp(−x²/s²) with s = 0.15 eV, and counting both spins.", "known_error": "It wasn't checked against measurements. A measured Sommerfeld coefficient is larger than the bare one, by the electrons' coupling to vibrations and spins.", "at_the_fermi_level_per_ev_and_atom": 0.59}, "run_times": ["r²SCAN ground state and Kubo–Greenwood sums in our DFT code (100 atoms): 354 s on 16 vCPUs (AMD EPYC)."]}